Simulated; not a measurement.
{"formula": "Sr2CaAl2Ge2", "space_group": "Immm", "property": "optical response and colour of a metal", "method": {"name": "r²SCAN", "program": "dft", "known_error": "In our tests on 21 metals, its reflectance near 633 nm missed the measured one by 4 percentage points in the median, but by 19 to 28 in copper, TiN and AuAl₂, and in an earlier test by 38 in VN."}, "notes": ["The spectrum is that of independent particles, without local fields or spin–orbit coupling. The free electrons' damping isn't calculated, but taken as 0.1 eV. The transitions between bands are smeared by 0.1 eV, and their lifetimes, which would smooth peaks and dips, are left out.", "A reflectance is a flat surface's at normal incidence, and the colour is that of its mirror reflection in daylight. They and ε are means over polarisations. The film is free-standing and has that mean ε, and the sunlight is AM1.5G. The sphere is far smaller than the wavelength, and a value for a range is a mean over photon energy.", "The lowest plasmon is taken as the first energy at which ε₁ rises through zero with an ε₂ under 2, or under 5 if that zero is sharp. The strongest peak of energy loss can lie far higher. Over 8 eV ε₁ often grazes zero, so the plasmon can be many eV wide, and another zero could have counted. Its energy hasn't been tested against measurement."], "structure": {"cell": {"a": 4.183, "b": 4.761, "c": 19.197}, "sites": [["Sr", "4i", 0, 0, 0.1836], ["Ca", "2b", 0, 0.5, 0.5], ["Al", "4j", 0.5, 0, 0.4348], ["Ge", "4i", 0, 0, 0.3607]], "relaxed_in": "r²SCAN", "starting_structure": "a calculated one from the Open Quantum Materials Database"}, "values": {"unscreened_plasma_energy_of_free_electrons_eV": 2.35, "least_unscreened_plasma_energy_over_polarisations_eV": 0.77, "polarisation_of_plasmon_and_onset": "along a", "lowest_plasmon_eV": 12.2, "interband_onset_eV": 0.5, "reflectance_percent": {"450 nm": 46, "550 nm": 46, "633 nm": 44, "650 nm": 43}, "permittivity_at_633_nm": {"ε1": 13, "ε2": 15}, "interband_ε2": {"0.5 eV": 4.2, "0.75 eV": 5.1, "1 eV": 7.9, "1.25 eV": 10, "1.5 eV": 8.3, "2 eV": 15, "3 eV": 13, "5 eV": 5.3}, "colour_CIELAB": {"L*": 73, "a*": -1, "b*": -1, "C*": 1}, "sunlight_absorbed_by_an_opaque_piece_percent": 58, "daylight_through_a_10_nm_film_percent": 26, "width_of_hyperbolic_range_eV": 0.47, "absorption_of_a_small_sphere_in_water_um2_per_um3": {"400 to 700 nm": 12, "700 to 1350 nm": 3.5}, "mean_interband_ε2_from_800_to_2500_nm": 7.5}, "ground_state": {"method": "r²SCAN", "program": "dft", "energy_above_hull_meV_per_atom": 23, "magnetic_order": "none"}, "notes_on_the_results": {"notes": ["The free electrons' plasma energy is 2.35 eV (2.9 along a, 2.7 along b and 0.8 along c). The plasmon is given for light polarised along a, where the crystal conducts best. That polarisation's ε₁ first rises through zero at 0.68 eV, but with an ε₂ of 4.6 that is too damped to count as a plasmon. With such a loss a zero counts only if its width is under a fifth of its energy, and this one's width is 0.17 eV, which depends on the assumed damping. The lowest zero that is sharp, or has little loss, is the plasmon at 12.20 eV. By axis, the lowest plasmons are: none under 8 eV (a zero at 0.68 eV is too damped) along a, 0.88 eV along b and none under 8 eV (a zero at 0.12 eV is too damped) along c.", "Up to 8 eV, the mean ε₂ of the transitions between bands has a local peak of 18 at 2.2 eV. For light polarised along a, the ε₂ of the transitions between bands first reaches 1 at 0.50 eV. A clear window, in which it stays under 1 just above the plasmon, is looked for only where the plasmon lies under 5 eV.", "At 633 nm, by axis, ε is 13 + 20i along a, 11 + 8.8i along b and 13 + 18i along c. Depending on the polarisation, it reflects 48% along a, 36% along b and 47% along c, a contrast of 12 points.", "Between 0.5 and 5 eV, a small sphere of it in water absorbs with its most prominent peak at 0.80 eV, where its cross-section for each volume is 9.6 μm² per μm³ and ε is −3.0 + 3.5i for the polarisation that absorbs most. By 5 eV that cross-section has risen further, to 99. The sphere's plasmon needs ε₁ near −3.5 and a small ε₂.", "From 0.3 eV, the lowest energy that is looked at, to 0.77 eV the crystal is hyperbolic: ε₁ is negative for one polarisation and positive for another, and in both larger in size than ε₂. The loss matters least at 0.37 eV, where ε is −40 + 16i along a, −37 + 27i along b and 22 + 2.3i along c. Its upper end is set by the negative ε₁, and just beyond it ε is −3.8 + 3.8i along b."]}, "run_times": {"this_property": ["r²SCAN single point with independent-particle optics (7 atoms, 392 k-points, 196-point k-mesh for the optics, 101 bands, k·p interpolation between the k-points): 71 s on 4 vCPUs (AMD EPYC)."]}}